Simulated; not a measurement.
{"material": "amorphous Ge₂₈Sn₈Te₆₄", "family": "selector and phase-change alloys", "design": {"base": "Te", "second": "Sn", "second_percent": 8, "third": "Ge", "third_percent": 28, "fourth": null, "fourth_percent": 0}, "nominal_atomic_percent": {"Ge": 28.0, "Sn": 8.0, "Te": 64.0}, "method": "One cell of this glass, which learned potentials quenched from the melt and DFT then relaxed. One cell's values scatter about the glass's. The melts were cooled under a load, which was chosen to bring six trial glasses near their measured densities. So fast a quench leaves more disorder than a real glass has, and the composition may really crystallise or unmix. VASP then calculated the cells in r²SCAN+rVV10 at one k-point, without spin. A cell counts as relaxed if no force is over 0.15 eV/Å. A learned potential proposes how the ions follow a strain or a field, and directions in which it slides are pinned. That can leave one cell's modulus a fifth too high. The moduli are Voigt's averages, an upper bound. Neighbours are counted within 0.4 Å of the sum of their covalent radii but not across four-membered rings, and their means are over the atoms. The mean bond length averages each kind of bond's median. The formation energy is from the elements' crystals and molecules, whose runs had their own cutoff and k-meshes, with no correction. The electrons' responses are plain r²SCAN's. The spectrum is of independent electrons on a finer mesh, with the empty bands raised by HSE06's shift. Tauc's line is fitted where α is 100,000 to 400,000 per cm. The index is at 1550 nm, from that spectrum alone. The index leaves out the defects' absorption, below the Tauc gap or under 0.25 eV in r²SCAN. A nearly gapless cell's index can be a fifth from the others'.", "check_against_measurements": {"summary": "Against measurements on chalcogenide films and glasses, this method's mean error, and its root-mean-square error in a change, were: density 3% low and 4% (32 cases, and 1 with no value); Young's modulus 14% low and 20% (32 cases); index 7% high and 11% (18 cases); dielectric constant κ 4% high and 24% (8 cases, and 2 with no value); Tauc gap 22% low and 29% (27 cases). Over amorphous materials of all sorts, they were 1% high and 2% for 50 bond lengths, and 1% high and 13% for 53 coordination numbers. Between like materials the Tauc gap did no better than predicting no change. There were too few cases to judge dielectric constant κ. No formation energy or thermal conductivity was compared.", "properties": {"density": {"bar": "met", "least_change_taken_as_resolved": "10%"}, "Young's modulus": {"bar": "missed, with an error in a change of 20%, against a bar of 13% and 44% for predicting no change", "least_change_taken_as_resolved": "22%"}, "refractive index": {"bar": "missed, with an error in a change of 11%, against a bar of 3.5% and 22% for predicting no change", "least_change_taken_as_resolved": "13%"}, "mean bond length": {"bar": "missed, with an error in a change of 2.7% among films, against a bar of 2% and 22% for predicting no change", "least_change_taken_as_resolved": "4%"}, "mean coordination number": {"bar": "missed, with an error in a change of 13% (15% among films), against a bar of 10% and 69% for predicting no change", "least_change_taken_as_resolved": "17%"}}, "failed": {"Tauc gap, between like materials": "an error in a change of 29%, against a bar of 9% and 24% for predicting no change"}}, "atoms_in_the_cell": {"Ge": 28, "Sn": 8, "Te": 64}, "density_g_per_cm3": 5.569, "youngs_modulus_gpa": 24.578, "mean_coordination": 2.74, "mean_bond_length_angstrom": 2.738, "formation_energy_ev_per_atom": 0.018, "bulk_modulus_gpa": 18.803, "shear_modulus_gpa": 9.585, "failures": [], "structure_from_the_learned_potential": {"cubic_cell_side_angstrom": 14.885, "positions_angstrom": {"Ge": [[5.107, 8.496, 3.674], [12.724, 0.951, 8.938], [3.757, 13.467, 10.932], [12.348, 11.585, 4.312], [14.188, 9.53, 7.12], [13.422, 6.472, 1.209], [0.278, 6.55, 12.606], [9.352, 6.303, 8.167], [8.616, 6.607, 4.001], [6.084, 6.856, 6.922], [10.974, 10.511, 9.416], [2.639, 11.546, 14.156], [9.426, 1.093, 1.596], [12.087, 8.299, 11.589], [6.905, 14.574, 4.231], [6.881, 11.657, 13.797], [5.271, 2.09, 1.446], [10.801, 12.072, 0.802], [8.285, 2.954, 10.525], [14.797, 12.39, 1.963], [1.499, 10.279, 4.209], [10.054, 12.876, 9.581], [5.598, 13.873, 8.047], [10.756, 2.318, 8.291], [1.72, 4.051, 1.024], [4.187, 10.122, 0.659], [2.294, 11.765, 7.978], [9.15, 14.429, 12.651]], "Sn": [[2.259, 1.883, 4.531], [1.885, 0.881, 13.462], [2.725, 7.891, 7.283], [3.774, 5.439, 14.645], [11.167, 4.101, 14.224], [7.904, 8.603, 0.502], [2.109, 1.067, 8.963], [14.18, 5.012, 7.17]], "Te": [[7.474, 12.951, 11.301], [3.244, 14.18, 6.75], [11.073, 5.822, 6.133], [6.528, 6.621, 2.154], [1.221, 13.436, 10.39], [5.829, 1.597, 5.637], [12.305, 13.457, 8.059], [5.582, 9.134, 13.476], [13.03, 13.93, 3.046], [7.312, 4.566, 7.412], [9.237, 13.003, 6.762], [4.733, 0.897, 10.34], [0.917, 9.29, 9.178], [7.764, 8.464, 5.782], [13.148, 10.566, 10.892], [7.474, 3.752, 4.637], [8.634, 13.787, 0.292], [9.445, 10.563, 13.846], [2.272, 12.575, 2.972], [0.741, 5.653, 2.932], [2.693, 5.949, 11.978], [9.509, 0.032, 3.973], [5.134, 7.855, 9.071], [13.507, 6.309, 10.6], [13.697, 10.084, 2.445], [10.271, 8.302, 2.609], [0.817, 2.84, 11.158], [0.006, 11.799, 6.076], [1.944, 5.197, 8.5], [4.164, 6.316, 5.232], [2.871, 8.319, 1.977], [3.905, 3.761, 2.924], [0.064, 7.613, 5.579], [8.495, 2.067, 12.968], [4.287, 13.46, 13.522], [3.308, 3.215, 7.155], [6.787, 5.093, 13.301], [11.783, 1.55, 0.739], [14.654, 3.618, 4.559], [0.804, 1.614, 1.242], [0.081, 8.983, 13.596], [6.407, 4.817, 10.548], [11.273, 5.178, 2.112], [4.825, 11.55, 9.526], [5.398, 14.435, 2.066], [9.689, 11.117, 3.131], [12.048, 8.181, 14.2], [11.603, 9.389, 7.084], [0.251, 12.686, 14.248], [7.746, 3.171, 1.566], [2.446, 9.894, 12.156], [3.703, 10.286, 5.93], [13.335, 1.292, 11.48], [4.44, 2.516, 13.876], [11.487, 13.613, 12.003], [14.588, 1.684, 7.336], [14.263, 4.665, 14.223], [8.539, 0.993, 8.783], [9.108, 6.583, 13.571], [10.5, 4.381, 9.928], [6.701, 12.395, 5.712], [11.087, 3.054, 5.813], [6.238, 10.979, 2.04], [9.707, 8.504, 10.577]]}}, "structure_relaxed_by_dft": {"cubic_cell_side_angstrom": 14.925, "positions_angstrom": {"Ge": [[4.878, 8.643, 3.735], [12.646, 0.922, 8.977], [3.929, 13.42, 10.937], [12.185, 11.676, 4.417], [14.117, 9.514, 7.083], [13.743, 6.512, 1.412], [0.28, 6.571, 12.674], [9.188, 6.46, 8.314], [8.262, 6.872, 3.776], [5.963, 6.895, 6.88], [10.94, 10.34, 9.45], [2.535, 11.627, 14.182], [9.645, 1.173, 1.692], [12.047, 8.242, 11.776], [6.962, 14.695, 4.234], [6.933, 11.688, 13.795], [5.582, 2.206, 1.296], [11.12, 12.013, 1.083], [8.256, 2.948, 10.633], [14.775, 12.506, 1.975], [1.388, 10.497, 4.31], [10.019, 12.675, 9.708], [5.543, 14.005, 7.768], [10.777, 2.475, 8.41], [2.069, 3.855, 1.153], [4.109, 10.143, 0.578], [2.206, 11.694, 8.163], [9.282, 14.469, 12.757]], "Sn": [[3.071, 1.577, 4.762], [2.171, 0.933, 13.23], [2.469, 7.823, 7.135], [3.753, 5.465, 14.572], [11.385, 4.353, 14.33], [7.806, 8.752, 0.365], [2.109, 1.01, 9.07], [14.078, 4.337, 6.986]], "Te": [[7.607, 13.05, 11.297], [2.967, 14.076, 6.881], [11.182, 6.128, 6.537], [6.385, 6.759, 1.924], [1.318, 13.397, 10.527], [5.967, 1.539, 5.825], [11.879, 13.6, 7.895], [5.574, 9.255, 13.373], [12.852, 13.964, 2.969], [7.359, 4.686, 7.253], [8.891, 12.953, 6.943], [4.745, 0.874, 10.343], [0.731, 9.036, 9.171], [7.668, 8.523, 5.741], [13.144, 10.475, 10.878], [7.773, 4.343, 4.459], [8.952, 13.856, 0.415], [9.536, 10.69, 13.971], [2.234, 12.74, 2.97], [0.843, 5.314, 3.072], [2.668, 5.935, 11.928], [9.571, 0.284, 4.173], [4.901, 7.784, 9.014], [13.414, 6.22, 10.791], [13.668, 10.207, 2.582], [10.382, 8.056, 2.605], [0.691, 2.82, 11.084], [14.882, 11.924, 6.359], [1.739, 5.149, 8.326], [4.094, 6.356, 5.119], [2.717, 8.473, 2.026], [4.194, 3.712, 2.91], [14.902, 7.697, 5.414], [8.733, 2.08, 13.044], [4.325, 13.443, 13.582], [3.456, 3.199, 7.395], [6.749, 5.377, 13.227], [11.991, 1.813, 0.829], [0.028, 3.095, 4.494], [1.105, 1.416, 0.961], [0.066, 9.048, 13.569], [6.334, 4.781, 10.549], [11.429, 5.28, 2.23], [5.021, 11.566, 9.507], [5.54, 14.626, 2.008], [9.693, 11.15, 3.201], [12.058, 8.172, 14.382], [11.481, 9.438, 7.024], [0.123, 12.751, 14.304], [8.033, 3.255, 1.414], [2.363, 10.058, 12.098], [3.645, 10.256, 5.918], [13.548, 0.918, 11.45], [4.606, 2.642, 13.778], [11.517, 13.389, 11.988], [14.599, 1.322, 7.303], [14.436, 4.72, 14.39], [8.614, 1.05, 8.873], [9.215, 6.652, 13.671], [10.355, 4.516, 10.042], [6.486, 12.408, 5.507], [10.983, 3.349, 5.978], [6.264, 11.016, 1.824], [9.649, 8.48, 10.777]]}}, "run_times": ["melt and quench on a learned NEP in LAMMPS, and an anneal on PET-MAD-S 1.6, 6 runs (100 atoms): 1,506 to 5,139 s each on 4 vCPUs (AMD EPYC, Intel Xeon).", "r²SCAN+rVV10 relaxation in VASP, 6 runs (100 atoms): 924 to 3,066 s each on 16 vCPUs (AMD EPYC).", "a step, with no result, 4 runs: 70 to 9,866 s each on 16 vCPUs (AMD EPYC, Intel Xeon).", "r²SCAN+rVV10 elastic constants in VASP, 6 runs (100 atoms): 1,114 to 1,820 s each on 16 vCPUs (AMD EPYC, Intel Xeon).", "HSE06 levels in VASP, 4 runs (100 atoms): 190 to 292 s each on 16 vCPUs (AMD EPYC, Intel Xeon).", "r²SCAN optical spectrum in VASP, 4 runs (100 atoms): 439 to 1,139 s each on 16 vCPUs (AMD EPYC, Intel Xeon)."]}